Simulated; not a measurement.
{"formula": "SrCa3Pb2", "space_group": "Pmc2_1", "property": "electric field gradients and quadrupole couplings", "method": {"name": "r²SCAN", "program": "dft", "known_error": "In our tests on 74 crystals, 83 quadrupole couplings of various elements lay typically 10% from the measured ones, and within 25% four times in five, though small ones can be far off."}, "notes": ["The gradients are for atoms at rest. Vzz is the tensor's principal value of largest size. A coupling is the size of eQVzz/h, for the isotope's tabulated quadrupole moment Q (Stone, IAEA, INDC(NDS)-0833, 2021). A site's number counts its element's sites in the structure's order.", "Spin–orbit coupling is left out, which can move the gradients at and beside Pb. In our tests it moved some heavy elements' by next to nothing, and Bi's in Bi₂Se₃ by over half.", "We haven't compared a gradient at Pb1 and Pb2 with measurement, so the known error doesn't cover it.", "The remaining notes are on the crystal's structure and ground state.", "The ground state's two gaps alone don't show whether spin–orbit coupling has inverted the bands.", "Without spin–orbit coupling, the gap in r²SCAN of a compound of Pb, Bi or Po can be far wider than the real one, as it is in PbTe and Bi₂Te₃.", "With spin–orbit coupling a gap in r²SCAN is usually too narrow, unless the bands are inverted, so it needn't be nearer the real one than the gap without."], "caution": "Some of these results are doubtful; see the notes after them.", "structure": {"cell": {"a": 5.154, "b": 9.619, "c": 8.294}, "sites": [["Sr", "2a", 0, 0.0664, 0], ["Ca", "2a", 0, 0.3257, 0.3691], ["Ca", "2b", 0.5, 0.1828, 0.6719], ["Ca", "2b", 0.5, 0.4294, 0.0436], ["Pb", "2a", 0, 0.3602, 0.7608], ["Pb", "2b", 0.5, 0.1444, 0.2785]], "relaxed_in": "r²SCAN", "starting_structure": "a calculated one from the Alexandria database"}, "values": {"sites": {"Sr": {"Vzz_1e21_V_per_m2": 2.69, "asymmetry": 0.42, "isotope": "87Sr", "quadrupole_coupling_size_MHz": 19.8, "highest_NQR_line_MHz": 3.26}, "Ca1": {"Vzz_1e21_V_per_m2": 0.97, "asymmetry": 0.09, "Vzz_axis": "along c (towards a neighbouring Pb)", "isotope": "43Ca", "quadrupole_coupling_size_MHz": 0.958, "highest_NQR_line_MHz": 0.205}, "Ca2": {"Vzz_1e21_V_per_m2": 0.86, "asymmetry": 0.46, "Vzz_axis": "at 83° to its shortest bond (to Pb)", "isotope": "43Ca", "quadrupole_coupling_size_MHz": 0.846, "highest_NQR_line_MHz": 0.177}, "Ca3": {"Vzz_1e21_V_per_m2": 0.62, "asymmetry": 0.76, "Vzz_axis": "at 27° to its shortest bond (to Pb)", "isotope": "43Ca", "quadrupole_coupling_size_MHz": 0.61, "highest_NQR_line_MHz": 0.123}, "Pb1": {"Vzz_1e21_V_per_m2": 2.03, "asymmetry": 0.83}, "Pb2": {"Vzz_1e21_V_per_m2": -8.78, "asymmetry": 0.75}}}, "ground_state": {"method": "r²SCAN", "program": "dft", "energy_above_hull_meV_per_atom": 5, "magnetic_order": "none"}, "notes_on_the_results": {"notes": ["Where the asymmetry is near 1, Vzz's sign and axis say little."]}, "run_times": {"this_property": ["r²SCAN single point with electric field gradients (12 atoms, 108 k-points): 34 s on 4 vCPUs (Intel Xeon)."]}}